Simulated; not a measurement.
{"fragment": "Al(C2H5)3", "formula": "AlC6H15", "covered_by": "F*, 12 in the cell, or 11.2 a nm²", "face": "RuAl(100)", "about": "Part of a network of reactions for the thermal atomic layer deposition of RuAl on itself. The slab was cut from the crystal at rev-vdW-DF2's lattice (a = 2.993 Å), and is 8.8 Å thick, with its lowest 57% of atoms held and Al outermost. In rev-vdW-DF2 it had the lowest surface energy of 8 endings of 5 low-index faces that aren't polar, each in its smallest cell, at chemical potentials midway between those of the film's equilibria with its two neighbouring solids. In rev-vdW-DF2's tests of this slab with Cl, CO and an adatom, a finer k-mesh than the energies' moved an energy of adsorption by up to 0.02 eV (0.9%), a wider cell (where the site was the same) by 0.02 eV (0.9%), and more held layers by 0.02 eV (1.2%), where the percentages are of those energies' mean size.", "method": "Plane-wave PAW DFT in our DFT code. rev-vdW-DF2 made the structures and vibrations, from starts that learned potentials proposed, and r²SCAN+rVV10, optB88-vdW and RPBE are single points on those structures. optB88-vdW is close kin to rev-vdW-DF2, so their agreement shows little. RPBE has no dispersion, so it binds large fragments too weakly, to the slab and to each other. A star marks what is adsorbed. Energies are electronic, with no zero-point energy unless they say so. PET-MAD ran with D3 dispersion. The slab is Al48Ru36, with its lowest 48 atoms held, in a cell of 1.07 nm² by 30 Å, with a dipole correction. Its k-mesh is 2×2 shifted for structures and 3×3 for energies, which are extrapolated from a Gaussian smearing of 0.2 eV. Each energy had a search for lower electronic states. rev-vdW-DF2's also tested for a magnet, and the other methods have spin only where it found one. In a bond or a structure the slab's atoms are marked (s) and the layer's (l), and z is from the slab's highest atom under the layer alone. Atoms count as bonded within 1.22 times the sum of their covalent radii plus 0.1 Å, and hollows of different stacking aren't told apart. Wavenumbers are with the slab held still, so by the reduced mass the stretch of a bond to one of its atoms is too low, by up to about half where that atom is much the lighter. The layer is held still too, so the stretch of a heavy atom's bond to one of its light atoms can be several times too low. The layer's copies are spectators, and whatever the equation names is added to them. Every structure has that same count, which stay whole on the slab but are arranged anew, and its energy is taken against the layer alone, as its own search arranged it, which needn't be the lowest way. What is added can squeeze the spectators into the rest of a small cell, which can cost more than on a wide face at this coverage. Only a metal atom that is added, bare or in a complex, may bond to spectators, and not if one of its ligands is their like. Any other bond to one counts as another species, and so as another step. Whether such a layer would form, or last at a process's temperature, isn't tested here.", "the_layer_alone_in_rev-vdW-DF2": {"copies_by_their_bonds": {"F to 2 Al": 9, "F to 1 Al": 3}, "it_rebuilds_the_face": "It moves atoms of the slab by up to about 0.9 Å."}, "known_errors": ["Against 9 binding energies of H, O and small molecules on Ru, Rh and Ir, derived from measurements, the mean absolute error was 0.33 eV (29% of the mean size) in rev-vdW-DF2, 0.49 (43%) in r²SCAN+rVV10, 0.33 (29%) in optB88-vdW and 0.29 (25%) in RPBE. In rev-vdW-DF2, all of them were too strong. RPBE's error is mostly that of NH₃ and two alkanes, which it binds too weakly or not at all. In rev-vdW-DF2, 7 differences between them of over 0.2 eV (0.61 on average) were 25% off, and 100% had the right sign. So rev-vdW-DF2 missed our pass mark (0.2 eV and 25%, with differences under 50% off and 85% right in sign). Trends between faces are barely tested. No measured case had a halogen, a precursor or a large ligand, or was on Mo or a compound.", "In all 26 whole reactions that were checked against tabulated enthalpies (of metal halides, carbonyls and RuO₄), all four methods put the way from the gaseous precursor to the film too far uphill, by a mean 1.6 to 1.9 eV a molecule (47% to 57% of the mean size). Their spread doesn't show this error, and how it's shared among the steps is unknown.", "That check is of clean faces. Among spectators only two values were checked, water's binding among O on Ru and CO's barrier to burning among O on Rh (with 0.44 of a layer, against the measured 0.5), and the mean absolute error was 0.18 eV (20% of the mean size) in rev-vdW-DF2, 0.33 (37%) in r²SCAN+rVV10, 0.18 (21%) in optB88-vdW and 0.27 (30%) in RPBE. These are too few for a pass.", "A lower arrangement may exist. A fragment that is no step's reactant has seldom had such a start.", "Of 161 random states and tops on covered faces, a search twice as long from another seed found one lower by over 0.1 eV for 29 (18%), by 1.12 eV at most, and only a higher one for 25. It found one for 1 of the 2 that had none.", "In 14 random cases with no spin in the narrower cells, VASP's r²SCAN+rVV10 gave the saddles' heights over their two ends within 0.008 eV of this program's on average (1.0% of their mean size), and 0.04 eV at worst."], "search": "The learned potential PET-MAD relaxed 112 starts, and then 96 changes to the lowest. The starts brought the free molecule down onto the layer or into a hole in it, or took its poses from the clean face, so a lower form may lie behind a barrier. Some were set aside, as it broke up (15 starts). Another learned potential relaxed the lowest again. DFT relaxed 7 of the proposed structures. The given state is from one that was taken from the path of a step.", "reaction": "Al(C2H5)3(g) → Al(C2H5)3*", "its_energy_eV": {"covered": {"rev-vdW-DF2": -1.48, "r²SCAN+rVV10": -1.58, "optB88-vdW": -1.65, "RPBE": -0.15, "range": "1.50 eV, 123% of their mean size (0.17 eV without RPBE)", "signs": "agree"}, "clean": {"rev-vdW-DF2": -1.69, "r²SCAN+rVV10": -1.89, "optB88-vdW": -1.69, "RPBE": -0.3}}, "rise_from_the_clean_face_eV": {"rev-vdW-DF2": 0.21, "r²SCAN+rVV10": 0.31, "optB88-vdW": 0.04, "RPBE": 0.15, "range": "0.27 eV, 152% of their mean size (0.27 eV without RPBE)", "signs": "agree"}, "in_rev-vdW-DF2": {"bonded": "C to 1 Al; Al to a spectator's F", "bonded_on_the_clean_face": "Al to 4 Al and 1 Ru; C to 1 Al (×2)", "bonds_to_the_slab_Å": {"C9–Al(s)": [2.07]}, "own_bonds_Å": {"Al1–C2": 1.96, "C2–C5": 1.54, "Al1–C9": 2.51, "C9–C12": 1.53, "Al1–C16": 1.96, "C16–C19": 1.54}, "bader_charge_e": 0.22, "bader_charges_e": {"Al1": 2.29, "C2": -0.69, "C5": 0.04, "C9": -0.69, "C12": 0.03, "C16": -0.69, "C19": 0.04}, "work_function_eV": {"the_layer_alone": 6.3, "with_it": 5.49}, "to_the_nearest_spectators_Å": ["Al1–F(l) 1.83", "H11–F(l) 2.34", "H10–F(l) 2.35"], "structure_Å": "Al1 0.00 0.00 2.67; C2 -0.88 -1.54 3.50; H3 -0.23 -1.83 4.34; H4 -0.85 -2.39 2.80; C5 -2.32 -1.36 4.01; H6 -3.02 -1.10 3.20; H7 -2.39 -0.56 4.77; H8 -2.70 -2.28 4.47; C9 -1.77 1.27 1.43; H10 -1.83 0.16 1.53; H11 -0.73 1.64 1.48; C12 -2.63 1.95 2.50; H13 -3.68 1.64 2.43; H14 -2.28 1.70 3.52; H15 -2.59 3.04 2.41; C16 1.16 1.31 3.54; H17 1.31 2.21 2.92; H18 2.16 0.83 3.60; C19 0.69 1.71 4.96; H20 1.43 2.35 5.46; H21 -0.25 2.27 4.93; H22 0.53 0.83 5.60; Al(s) -2.00 1.40 -0.63; F(l) 0.58 -0.35 0.97; F(l) 0.92 3.07 0.64; F(l) -2.41 -1.94 0.64"}, "notes": ["Al(C2H5)3* is bound differently on the clean face (Al to 4 Al and 1 Ru; C to 1 Al (×2)), so the two faces' values are of unlike states."], "doubts": ["Some of these results are doubtful; see the notes after them."], "notes_on_the_results": {"doubts": ["On PET-MAD 15 of 112 starts of Al(C2H5)3* broke up, so it may split where it reaches the slab, as most of those starts put it in a ready hole in the layer. Its state is only the lowest that stayed whole."]}, "run_times": ["a search for a fragment's layers with the learned potential PET-MAD (109 atoms): 2,915 s on 16 vCPUs (AMD EPYC).", "anneals by molecular dynamics, and relaxations with a learned potential, and not DFT (96 atoms): 116 s on one shared H100.", "relaxations with a learned potential, and not DFT, 2 runs (96 to 118 atoms): 1 to 2 s each on one shared H100.", "rev-vdW-DF2 relaxation of a slab in our DFT code, 12 runs (96 to 118 atoms): 59 to 828 s each on 16 vCPUs (AMD EPYC, Intel Xeon).", "rev-vdW-DF2 single point on a slab in our DFT code, with a search for lower electronic states, 4 runs (96 to 118 atoms): 21 to 620 s each on 16 vCPUs (AMD EPYC, Intel Xeon).", "a search for a fragment's poses with the learned potential PET-MAD (106 atoms): 1,202 s on 16 vCPUs (AMD EPYC).", "a search for a fragment's poses among spectators with the learned potential PET-MAD (118 atoms): 1,001 s on 16 vCPUs (AMD EPYC).", "r²SCAN+rVV10 single point on a slab in our DFT code, with a search for lower electronic states, 2 runs (96 to 118 atoms): 134 to 441 s each on 16 vCPUs (AMD EPYC, Intel Xeon).", "optB88-vdW single point on a slab in our DFT code, with a search for lower electronic states, 2 runs (96 to 118 atoms): 55 to 77 s each on 16 vCPUs (AMD EPYC, Intel Xeon).", "RPBE single point on a slab in our DFT code, with a search for lower electronic states, 2 runs (96 to 118 atoms): 78 to 85 s each on 16 vCPUs (Intel Xeon).", "rev-vdW-DF2 force constants of an adsorbate by finite differences in our DFT code, 4 runs (118 atoms): 453 to 967 s each on 16 vCPUs (AMD EPYC, Intel Xeon)."]}